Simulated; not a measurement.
{"formula": "CrZr2Se4", "space_group": "C2/m", "property": "altermagnetism and spin splitting", "method": {"name": "r²SCAN", "program": "dft", "known_error": "Its classing of a given order agreed with a second analysis for all 137 antiferromagnets in our tests, so it is as sure as the calculated order and structure."}, "notes": ["The remaining notes are on the crystal's structure and ground state.", "Without a U, r²SCAN can turn an insulating sulfide or selenide with moments into a metal, as r²SCAN did GaV₄S₈ in our tests, though most such metals had no gap in HSE06 either.", "r²SCAN can give a metal moments that are too large, or that the real one lacks, and can choose the wrong order.", "r²SCAN puts the magnetic metals Cr, Fe and Co too low in energy beside many of their compounds, so this crystal's energy above the hull may be too high."], "structure": {"cell": {"a": 14.355, "b": 3.745, "c": 6.473, "beta": 117}, "sites": [["Cr", "2a", 0, 0, 0], ["Zr", "4i", 0.2547, 0, 0.262], ["Se", "4i", 0.1188, 0, 0.4473], ["Se", "4i", 0.3771, 0, 0.0418]], "relaxed_in": "r²SCAN", "starting_structure": "a calculated one from the Alexandria database"}, "values": {"is_altermagnet": false, "largest_spin_moment_within_a_sphere_μB": 3.57}, "ground_state": {"method": "r²SCAN", "program": "dft", "energy_above_hull_meV_per_atom": 12, "magnetic_order": "antiferromagnetic"}, "notes_on_the_results": {"notes": ["In the calculated order, spins are parallel out to 6.47 Å, and opposed in all of the Cr–Cr pairs at 7.40 Å and in all at 7.42 Å. The real crystal's pattern can be another.", "It isn't an altermagnet, since a translation takes one spin's atoms to the other's, which makes the two spins' bands the same at every k-point. None of the orders that were searched is one."]}}